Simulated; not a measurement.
{"formula": "Rb5Np2F12", "space_group": "P-1", "property": "Mössbauer parameters", "of": {"nucleus": "237Np"}, "method": {"name": "r²SCAN", "program": "dft", "known_error": "In our tests its isomer shifts missed 6 measured ones by 6 mm/s on average, of a range of 92."}, "notes": ["The parameters are for atoms at rest. They are calculated with harder PAW data than usual. Velocities are for the γ ray of 59.54 keV. They are calculated without the U, on the structure and in the magnetic order that r²SCAN+U gave. The coupling is eQVzz, for the ground level's tabulated quadrupole moment Q of +3886 mb (Stone, IAEA, INDC(NDS)-0833, 2021).", "The isomer shift is against NpAl₂, from the density at the nucleus by a straight line that is fitted to the measured shifts of 6 sites. So few sites, of which only one is in a metal, make the known error itself unsure. The one of Np(VI) was missed by 16 mm/s when it was left out of the fit. We haven't compared this nucleus's calculated couplings with measured ones.", "Spin–orbit coupling is left out, which can move the gradients at and beside Np. In our tests it moved some heavy elements' by next to nothing, and Bi's in Bi₂Se₃ by over half.", "The gradients are those of the magnetic state, whose order, uneven filling of the orbitals or slight distortion can give a site a gradient or an asymmetry that the structure's symmetry forbids.", "The remaining notes are on the crystal's structure and ground state.", "The ground state's moments on neptunium are the spins alone, without the orbital moments that spin–orbit coupling brings. The real moments on neptunium, and their order, may be quite different, or they may vanish.", "r²SCAN+U can choose the wrong magnetic order, or give one to a crystal that really has none."], "caution": "The crystal's structure or ground state is in some doubt; see the notes after the results.", "values": {"sites": {"Np": {"isomer_shift_mm_per_s": 15, "quadrupole_coupling_mm_per_s": null}}}, "structure": {"cell": {"a": 6.919, "b": 7.725, "c": 8.239, "alpha": 63.21, "beta": 86.56, "gamma": 77.14}, "sites": [["Rb", "1a", 0, 0, 0], ["Rb", "2i", 0.02, 0.7118, 0.5848], ["Rb", "2i", 0.4955, 0.5085, 0.2375], ["Np", "2i", 0.492, 0.0019, 0.2504], ["F", "2i", 0.2624, 0.8136, 0.2911], ["F", "2i", 0.2715, 0.2864, 0.1903], ["F", "2i", 0.3084, 0.3105, 0.574], ["F", "2i", 0.3099, 0.7816, 0.8995], ["F", "2i", 0.3325, 0.9416, 0.538], ["F", "2i", 0.3486, 0.1392, 0.9436]], "relaxed_in": "r²SCAN+U (U = 1 eV on Np)", "starting_structure": "a calculated one from the Alexandria database"}, "ground_state": {"method": "r²SCAN+U", "program": "dft", "energy_above_hull_meV_per_atom": 49, "magnetic_order": "ferromagnetic", "kind_of_order_is_decided_in_this_method": false}, "notes_on_the_results": {"notes": ["At Np the calculation gives a quadrupole coupling eQVzz of −52.15 mm/s, from Vzz = −26.7 at 43° to its shortest bond (to F) and η = 0.29, with Vzz in 10²¹ V/m².", "No quadrupole coupling is given as a value, since the f shell may be partly filled, and this calculation can't be relied on for which of its orbitals are filled.", "No hyperfine field is given, since at Np it usually comes mostly from the 5f electrons' orbital moment, which needs spin–orbit coupling.", "The remaining notes are on the crystal's structure and ground state.", "The crystal's relaxation moved far from the starting structure.", "The crystal's relaxation began in space group C2/m with 19 atoms in the primitive cell, and didn't keep that symmetry.", "The magnetic order is undecided, since the lowest states are too close to rank with confidence.", "The electrons with a U may settle in several states, and this is the lowest that a search found in this cell. An order of f orbitals can distort a crystal far more here than it really does.", "The crystal comes out as a metal with its U, which suits insulators: a U favours moments, and an order of charges or orbitals that would open a gap can be missed."]}, "run_times": {"this_property": ["r²SCAN single point, 2 runs (19 atoms, spin-polarised): 23 s (36 k-points) and 2.9 min (240 k-points) on 16 vCPUs (Intel Xeon).", "r²SCAN single point with electric field gradients (19 atoms, 504 k-points, spin-polarised, 800 eV cutoff): 7.7 min on 32 vCPUs (Intel Xeon).", "r²SCAN single point with electric field gradients (19 atoms, 240 k-points, spin-polarised, 800 eV cutoff): 7.7 min on 16 vCPUs (Intel Xeon).", "Together these used 7.0 vCPU-hours."]}}